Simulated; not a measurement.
{"formula": "Sr2CaPt2", "space_group": "P4/mbm", "property": "plasma frequency and Fermi velocity", "method": {"name": "r²SCAN", "program": "The DFT code and BoltzTraP2 26.3.1", "known_error": "In our tests on 28 metals, its plasma frequencies missed the measured ones by 13% in the median and were mostly too high, most of all in the magnets Fe and FeSn, at 1.7 and 2.6 times the measured."}, "notes": ["BoltzTraP2 interpolated the bands from 90 irreducible k-points. The sums over the Fermi surface are at 300 K, without spin–orbit coupling. The plasma frequency is Drude's, unscreened. All electrons are taken to have one mean free path λ, which isn't calculated. Correlations that make electrons heavier are left out."], "values": {"plasma_frequency_eV": 1.52, "rms_fermi_velocity_1e5_m_per_s": 3.62, "resistivity_times_mean_free_path_1e-16_ohm_m2": 79.7, "lowest_plasma_frequency_eV": 1.35, "highest_plasma_frequency_eV": 1.6, "resistivity_times_mean_free_path_along_best_axis_1e-16_ohm_m2": 77.7, "resistivity_times_mean_free_path_along_worst_axis_1e-16_ohm_m2": 84.0}, "structure": {"cell": {"a": 7.863, "c": 4.434}, "sites": [["Sr", "4g", 0.1659, 0.6659, 0], ["Ca", "2b", 0, 0, 0.5], ["Pt", "4h", 0.3743, 0.8743, 0.5]], "relaxed_in": "r²SCAN", "starting_structure": "a calculated one from the Alexandria database"}, "ground_state": {"method": "r²SCAN", "program": "dft", "energy_above_hull_meV_per_atom": 42, "magnetic_order": "none"}, "notes_on_the_results": {"notes": ["The plasma frequency is 1.60 eV in the ab plane and 1.35 along c, with a root mean square of 1.52. On their own k-mesh, these sums have 0.18 states per eV and atom at the Fermi level.", "The resistivity times λ is 77.7 × 10⁻¹⁶ Ω m² in the ab plane and 84.0 along c, with a harmonic mean of 79.7."]}, "run_times": {"this_property": ["r²SCAN single point with band energies (10 atoms, 160 k-points, bands at 40 k-points): 22 s on 4 vCPUs (AMD EPYC).", "r²SCAN single point with band energies, 2 runs (10 atoms, 160 k-points): 12 s (bands at 320 k-points) and 14 s (bands at 90 k-points) on 16 vCPUs (AMD EPYC).", "BoltzTraP2, band interpolation and Boltzmann transport, 2 runs (10 atoms, 4 bands): 2 s (40 irreducible k-points) and 2 s (90 irreducible k-points) on 4 vCPUs (AMD EPYC).", "Together these used 8.7 vCPU-minutes."]}}